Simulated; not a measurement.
{"formula": "Li4Pa3PuSe8", "space_group": "R-3m", "property": "magnetic ground state among collinear orders", "method": {"name": "r²SCAN", "program": "dft", "known_error": "On compounds of Ce, Yb and the actinides in our tests, it told rightly whether a magnet has a net moment or is an antiferromagnet in 29 of 41, and gave moments to 30 of 43 that have no magnetic order."}, "notes": ["The moments are spins alone, and a site's is that within a sphere whose radius is about 0.4 of its atom's shortest bond.", "A label such as Se2 counts that element's sites, in the structure's order.", "The values with spin–orbit coupling rest on a further run, with no atom moved and the spins started along c. All the others leave it out. A small change in an actinide's spin doesn't show that the coupling matters little.", "Few compounds of Pa have been made, so a missing competing phase is likelier than usual.", "A partly filled 5f shell has several states in r²SCAN, and a calculation can end in one that is up to 0.1 eV per atom above the lowest, with another gap and another ranking of the magnetic orders.", "The moments on protactinium and plutonium are the spins alone, without the orbital moment, which opposes the spin and is usually as large or larger. The real moments on protactinium and plutonium, and their order, may be quite different, or they may vanish. With five 5f electrons plutonium's real moment is about 1 μB at most, and with six it is zero, so a larger spin here doesn't mean a larger real moment.", "r²SCAN puts the filled 5f levels of protactinium and plutonium too high and the empty ones too low, so the real gap may be much wider than r²SCAN's."], "caution": "Some of these results are doubtful; see the notes after them.", "values": {"magnetic_order": "antiferromagnetic", "kind_of_order_is_decided_in_this_method": true, "net_moment_μB_per_formula_unit": 0.0, "site_moments_μB": {"Pa": [1.23, -1.23], "Pu": [5.08, -5.08], "Se2": [0.03, -0.03]}, "with_spin_orbit": {"sizes_of_spin_moments_μB": {"Pa": 1.16, "Pu": 4.85}}, "without_it_on_the_same_k_points": {"sizes_of_spin_moments_μB": {"Pa": 1.23, "Pu": 5.08}}, "list_of_orders": [{"order": "the ground state's order (spins opposed in none of the Pa–Pa pairs at 4.08 Å, none of the Pa–Pu pairs at 4.08 Å, all of the Pa–Pa pairs at 7.04 Å and none at 7.06 Å)", "energy_meV_per_magnetic_atom": -52}, {"order": "parallel spins", "energy_meV_per_magnetic_atom": 0}, {"order": "spins opposed in none of the Pa–Pa pairs at 4.08 Å, all of the Pa–Pu pairs at 4.08 Å, all of the Pa–Pa pairs at 7.04 Å and none at 7.06 Å", "energy_meV_per_magnetic_atom": 11.9}, {"order": "Pa opposed to Pu (spins opposed in none of the Pa–Pa pairs at 4.08 Å, all of the Pa–Pu pairs at 4.08 Å, none of the Pa–Pa pairs at 7.04 Å and none at 7.06 Å)", "energy_meV_per_magnetic_atom": 77}]}, "structure": {"cell": {"a": 8.058, "c": 20.109}, "sites": [["Li", "3a", 0, 0, 0], ["Li", "9e", 0.5, 0, 0], ["Pa", "9d", 0.5, 0, 0.5], ["Pu", "3b", 0, 0, 0.5], ["Se", "6c", 0, 0, 0.2549], ["Se", "18h", 0.1644, 0.8356, 0.0793]], "relaxed_in": "r²SCAN", "starting_structure": "a calculated one from the Alexandria database"}, "ground_state": {"method": "r²SCAN", "program": "dft", "energy_above_hull_meV_per_atom": 29}, "notes_on_the_results": {"notes": ["By their coarse meshes of k-points, the list's energies can be several meV off.", "Spins are parallel out to 6.98 Å, and opposed in all of the Pa–Pa pairs at 7.10 Å and in all of the Pa–Pu pairs at 7.10 Å. The spins form alternating (001) layers, 6.7 Å apart.", "This is the lowest state found from ten collinear starts. The list's distances and energies, per Pa or Pu atom, are from rougher runs with fewer k-points, on the structure relaxed from parallel spins. With the two compared states relaxed and with the full k-points, this state lies 8.7 meV per Pa or Pu atom below parallel spins. The list leaves out further states, from +72 up.", "The list's differences are far larger than the final runs', so its states probably have other fillings of the orbitals, and those differences aren't couplings of the spins."]}}